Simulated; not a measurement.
{"formula": "CsTiF4", "space_group": "P4/nmm", "property": "surface energy and band edges", "of": {"face": "(2 0 1)", "termination": "2 F, with 2 F at 0.27 Å and 2 F at 0.77 Å beneath it as cut"}, "method": {"name": "r²SCAN+U (U = 1.4 eV on Ti) on a slab", "program": "dft"}, "notes": ["The cut breaks 16.4 Cs–F (3.00 to 3.45 Å) and 3.3 Ti–F (2.04 Å) bonds per nm², for the two new faces together.", "In the slab, the orbitals that have a U started from the crystal's own filling. The free atoms were slightly shaken. The outer ions' other fillings weren't searched, and one may lie lower.", "The slab is bare and stoichiometric. A learned potential (PET-OMat) chose its cut and starting positions, from which r²SCAN+U relaxed it.", "The remaining notes are on the crystal's structure and ground state.", "In our tests on five chlorides and bromides, the gap in r²SCAN with a U was up to 1.5 eV too narrow. We have tested no fluoride, whose gap may be several eV too narrow.", "r²SCAN+U can choose the wrong magnetic order, or give one to a crystal that really has none.", "A U can give moments to a compound with one d electron that really has none, as it does the metal SrVO₃, and VO₂, whose ions really pair."], "caution": "Some of these results are doubtful; see the notes after them.", "values": {"surface_energy_J_per_m2": null, "ionisation_energy_eV": null, "electron_affinity_eV": null}, "structure": {"origin_choice": 2, "cell": {"a": 7.994, "c": 6.478}, "sites": [["Cs", "2a", 0.75, 0.25, 0], ["Cs", "2c", 0.25, 0.25, 0.0618], ["Ti", "4e", 0, 0, 0.5], ["F", "8i", 0.25, 0.5047, 0.4389], ["F", "8j", 0.0369, 0.0369, 0.7848]], "relaxed_in": "r²SCAN+U (U = 1.4 eV on Ti)", "starting_structure": "a measured one from the Crystallography Open Database", "slab": {"atoms": 96, "thickness_A": 13.6, "surface_cell": {"a": 7.99, "b": 15.22, "gamma": 90.0}}}, "ground_state": {"method": "r²SCAN+U", "program": "dft", "energy_above_hull_meV_per_atom": 0, "magnetic_order": "antiferromagnetic"}, "notes_on_the_results": {"notes": ["More than 3.5 Å below the face, neighbouring atoms move 0.6 Å against each other as the slab relaxes, so it may no longer be a piece of this crystal. So its figures are unreliable, and none is given as a value."], "on_the_method": {"known_error": "None applies, since it gives no value."}}, "run_times": {"this_property": ["The learned potential PET-OMat, first guess at the structure, which DFT may not use (24 atoms): 8 s on 4 vCPUs (AMD EPYC).", "The learned potential PET-OMat, screening and relaxations of candidate slabs, 4 runs: from 3.0 min (at most 96 atoms, 1 face) to 7.9 min (at most 96 atoms, 10 faces) on 16 vCPUs, summing to 21 min.", "r²SCAN+U relaxation in a fixed cell, 11 runs (spin-polarised): from 33 s (24 atoms, 36 k-points, 5 steps) to 9.5 min (96 atoms, 6 k-points, cell with vacuum, 9 steps) on 16 vCPUs, summing to 32 min.", "r²SCAN+U single point (24 atoms, 36 k-points, spin-polarised): 25 s on 4 vCPUs (AMD EPYC).", "r²SCAN+U single point, 15 runs (spin-polarised): from 14 s (24 atoms, 48 k-points) to 3.6 min (72 atoms, 12 k-points, cell with vacuum) on 16 vCPUs, summing to 21 min.", "r²SCAN+U single point with band energies, 3 runs (72 atoms, bands at 20 k-points, spin-polarised, cell with vacuum): from 3.3 min to 4.0 min (both of those: 12 k-points) on 16 vCPUs, summing to 11 min.", "r²SCAN+U single point with band energies (24 atoms, 16 k-points, bands at 1 k-point, spin-polarised): 20 s on 4 vCPUs (AMD EPYC).", "HSE06 single point (24 atoms, 16 k-points, spin-polarised): 30 s on 16 vCPUs (AMD EPYC).", "HSE06 single point, 3 runs (48 atoms, 4 k-points, spin-polarised, cell with vacuum): 51 to 61 min each on 16 vCPUs, summing to 2.7 h.", "Together these used 67 vCPU-hours.", "These runs were for 5 cuts of its faces together."]}}